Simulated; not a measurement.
{"material": "P4/nmm HfSiS(001) on P6₃/mmc Co(0001)", "family": "joints between two conductors", "design": {"substrate": "Co", "film": "HfSiS", "fit": 1}, "method": "One abrupt interface between two stoichiometric slabs in vacuum, at 0 K, with the film strained to the substrate. Indices are on the axes of each space group's standard setting. Each crystal was relaxed beforehand in r²SCAN+rVV10 in VASP. The learned potential PET-MAD ranked its faces and endings, and with D3 chose the arrangement, and but for magnetic metals and some other magnets set the film's thinning and inner displacements and each slab's far face, which DFT holds as they are. r²SCAN+rVV10 in our DFT code (PAW, 480 eV, dipole correction) relaxed up to 6 Å on each side of the interface, and the same atoms of each slab alone, for up to three pairs of endings. The values are those of the pair with the highest work of separation less the cost of its two cuts, which is the potential's less what the bare slabs gain in DFT.", "check_against_measurements": {"summary": "The works were compared with published values for 30 pairs. The 6 pairs of solid elements, whose values rest on estimated surface energies, were 0.27 J/m² off (root mean square), but the 24 of a metal on a carbide, nitride or boride, mostly measured as liquid drops and then raised by 28% (the median by which the solid metals' calculated surface energies exceed their liquids' measured surface tensions), were 1.3 J/m² too high on average, and their differences hardly beat predicting none (1.15 against 1.26 J/m²). The work functions of 41 faces, nearly all of elements, were 0.31 eV off, and 0.11 eV too low on average. Works between other compounds, and the distance, are unchecked. About a fifth of the library was added after this comparison: most of its magnets, ordered alloys and semimetals, every crystal of over 24 atoms, and those with Pr, Nd or a noble gas.", "properties": {"work of separation": {"bar": "missed, with an error in a change of 1.18 J/m², against a bar of 0.45 and 1.44 for predicting no change", "least_change_taken_as_resolved": "1.45 J/m²"}, "contact potential": {"bar": "missed, with an error in a change of 0.41 eV, against a bar of 0.30 and 0.82 for predicting no change", "least_change_taken_as_resolved": "0.45 eV"}}}, "warnings": ["Nothing tests how far the two crystals would react in time, or whether this interface could be grown. Other faces, endings or oxygen contents can give very different values."], "caution": "Some of these results are doubtful; see the notes after them.", "substrate": {"formula": "Co", "space_group": "P6_3/mmc", "lattice_lengths_A": [2.466, 2.466, 4.003], "face": "(0001)", "cells_in_the_ending": 1, "outer_planes_before_relaxing": "Co, Co at 2.0 Å", "bare_work_function_eV": 5.09}, "film": {"formula": "HfSiS", "space_group": "P4/nmm", "lattice_lengths_A": [3.515, 3.515, 7.999], "face": "(001)", "cells_in_the_ending": 1, "outer_planes_before_relaxing": "S, Hf at 0.9 Å", "on_the_relaxed_bare_face": "each element's outermost atom lies at a depth of 0.0 Å for S, 1.0 Å for Hf and 3.1 Å for Si", "note": "The lattice lengths are the unstrained crystal's, and the bare levels the strained film's.", "bare_work_function_eV": 4.79}, "fit": "5 cells of HfSiS(001) on 12 of Co(0001), with [110] along [11-20], in 63.2 Å² and 132 atoms; the film is strained by +3.1% and −0.8% in the plane and −0.6% along its normal", "values": {"work_of_separation_J_per_m2": 1.75, "shortest_distance_across_A": 2.16, "contact_potential_eV": -0.3}, "standard_errors": {}, "definitions": {"work_of_separation_J_per_m2": "The energy to part the interface into two relaxed slabs, with the film still strained.", "shortest_distance_across_A": "The shortest distance between an atom of the substrate and one of the film.", "contact_potential_eV": "The film's work function less the substrate's, on the bare faces that join."}, "search": ["the learned potential PET-MAD, with D3's dispersion, relaxed 32 placings, and has a work of separation of 2.54 J/m² for this one", "Co ends, before relaxing and in one cell of its face, in Co, Co at 2.0 Å", "HfSiS ends, before relaxing and in one cell of its face, in S, Hf at 0.9 Å", "the potential has no spin, and was given Ni in place of Co", "in the search, ferromagnetic Co kept its bulk's structure throughout"], "other_endings": [], "bonding": "shortest distance across 2.16 Å (S–Co, the film's atom first); contacts within 1.17 times their covalent radii and 0.7 Å of both atoms' shortest: S–Co 15.8 per nm² at 2.16–2.41 Å, Hf–Co 3.2 per nm² at 2.96–2.98 Å", "structure": {"cell_A": [[4.933, 0.0, 0.0], [-2.466, 12.815, 0.0], [0.0, 0.0, 40.32]], "symbols": "Co Co Co Co Co Co Co Co Co Co Co Co Co Co Co Co Co Co Co Co Co Co Co Co Co Co Co Co Co Co Co Co Co Co Co Co Co Co Co Co Co Co Co Co Co Co Co Co Co Co Co Co Co Co Co Co Co Co Co Co Co Co Co Co Co Co Co Co Co Co Co Co S Hf Si Si Hf S S Hf Si Si Hf S S Hf Si Si Hf S S Hf Si Si Hf S S Hf Si Si Hf S S Hf Si Si Hf S S Hf Si Si Hf S S Hf Si Si Hf S S Hf Si Si Hf S S Hf Si Si Hf S", "substrate_atoms": 72, "positions_from_the_learned_potential_A": [[-0.0, 1.42, 7.25], [1.23, 0.71, 9.25], [-0.0, 1.42, 11.25], [1.23, 0.71, 13.26], [-0.0, 1.42, 15.26], [1.23, 0.71, 17.26], [2.47, 1.42, 7.25], [3.7, 0.71, 9.25], [2.47, 1.42, 11.25], [3.7, 0.71, 13.26], [2.47, 1.42, 15.26], [3.7, 0.71, 17.26], [1.23, 3.56, 7.25], [2.47, 2.85, 9.25], [1.23, 3.56, 11.25], [2.47, 2.85, 13.26], [1.23, 3.56, 15.26], [2.47, 2.85, 17.26], [-0.0, 5.7, 7.25], [1.23, 4.98, 9.25], [-0.0, 5.7, 11.25], [1.23, 4.98, 13.26], [-0.0, 5.7, 15.26], [1.23, 4.98, 17.26], [-1.23, 7.83, 7.25], [-0.0, 7.12, 9.25], [-1.23, 7.83, 11.25], [-0.0, 7.12, 13.26], [-1.23, 7.83, 15.26], [-0.0, 7.12, 17.26], [3.7, 3.56, 7.25], [-0.0, 2.85, 9.25], [3.7, 3.56, 11.25], [-0.0, 2.85, 13.26], [3.7, 3.56, 15.26], [-0.0, 2.85, 17.26], [2.47, 5.7, 7.25], [3.7, 4.98, 9.25], [2.47, 5.7, 11.25], [3.7, 4.98, 13.26], [2.47, 5.7, 15.26], [3.7, 4.98, 17.26], [1.23, 7.83, 7.25], [2.47, 7.12, 9.25], [1.23, 7.83, 11.25], [2.47, 7.12, 13.26], [1.23, 7.83, 15.26], [2.47, 7.12, 17.26], [-0.0, 9.97, 7.25], [1.23, 9.26, 9.25], [-0.0, 9.97, 11.25], [1.23, 9.26, 13.26], [-0.0, 9.97, 15.26], [1.23, 9.26, 17.26], [-1.23, 12.1, 7.25], [-0.0, 11.39, 9.25], [-1.23, 12.1, 11.25], [-0.0, 11.39, 13.26], [-1.23, 12.1, 15.26], [-0.0, 11.39, 17.26], [2.47, 9.97, 7.25], [-1.23, 9.26, 9.25], [2.47, 9.97, 11.25], [-1.23, 9.26, 13.26], [2.47, 9.97, 15.26], [-1.23, 9.26, 17.26], [1.23, 12.1, 7.25], [2.47, 11.39, 9.25], [1.23, 12.1, 11.25], [2.47, 11.39, 13.26], [1.23, 12.1, 15.26], [2.47, 11.39, 17.26], [2.46, 3.23, 33.07], [2.47, 0.66, 32.1], [1.23, 1.95, 29.99], [3.7, 1.95, 29.99], [2.47, 3.23, 27.87], [2.47, 0.66, 27.0], [2.47, 3.23, 25.08], [2.47, 0.66, 24.2], [1.23, 1.94, 22.08], [3.7, 1.94, 22.09], [2.46, 3.23, 19.99], [2.47, 0.64, 19.06], [2.46, 8.35, 33.07], [2.47, 5.79, 32.1], [1.23, 7.07, 29.99], [-1.23, 7.07, 29.99], [2.47, 8.35, 27.87], [2.47, 5.79, 27.0], [2.47, 8.35, 25.08], [2.47, 5.79, 24.2], [1.23, 7.07, 22.05], [-1.23, 7.07, 22.05], [2.46, 8.36, 19.92], [2.47, 5.79, 19.0], [-0.0, 5.79, 33.07], [-0.0, 3.23, 32.1], [3.7, 4.51, 29.99], [1.23, 4.51, 29.99], [0.0, 5.79, 27.87], [0.0, 3.23, 27.0], [-0.0, 5.79, 25.08], [-0.0, 3.23, 24.2], [3.7, 4.53, 22.08], [1.23, 4.52, 22.08], [-0.0, 5.79, 19.92], [-0.0, 3.24, 19.27], [-0.0, 0.66, 33.07], [2.47, 10.92, 32.1], [1.23, 12.2, 29.99], [-1.23, 12.2, 29.99], [0.0, 0.66, 27.87], [2.47, 10.92, 27.0], [-0.0, 0.66, 25.08], [2.47, 10.92, 24.2], [1.23, 12.2, 22.09], [-1.23, 12.2, 22.09], [-0.0, 0.66, 19.96], [2.47, 10.9, 19.25], [-0.0, 10.92, 33.07], [-0.0, 8.35, 32.1], [-1.23, 9.64, 29.99], [1.23, 9.63, 29.99], [0.0, 10.91, 27.87], [0.0, 8.35, 27.0], [-0.0, 10.92, 25.08], [-0.0, 8.35, 24.2], [-1.23, 9.62, 22.08], [1.23, 9.62, 22.08], [-0.0, 10.92, 19.99], [-0.0, 8.38, 19.01]], "relaxed_positions_A": [[0.0, 1.42, 7.25], [1.23, 0.71, 9.25], [0.0, 1.42, 11.25], [1.23, 0.71, 13.2], [-0.0, 1.43, 15.24], [1.22, 0.71, 17.18], [2.47, 1.42, 7.25], [3.7, 0.71, 9.25], [2.47, 1.42, 11.25], [3.7, 0.71, 13.2], [2.46, 1.42, 15.23], [3.71, 0.71, 17.18], [1.23, 3.56, 7.25], [2.47, 2.85, 9.25], [1.23, 3.56, 11.25], [2.47, 2.84, 13.21], [1.23, 3.57, 15.26], [2.47, 2.84, 17.15], [0.0, 5.7, 7.25], [1.23, 4.98, 9.25], [0.0, 5.7, 11.25], [1.23, 4.98, 13.21], [-0.0, 5.7, 15.28], [1.23, 4.96, 17.26], [-1.23, 7.83, 7.25], [0.0, 7.12, 9.25], [-1.23, 7.83, 11.25], [0.0, 7.11, 13.23], [-1.24, 7.84, 15.3], [0.0, 7.1, 17.22], [3.7, 3.56, 7.25], [0.0, 2.85, 9.25], [3.7, 3.56, 11.25], [0.0, 2.85, 13.21], [3.7, 3.57, 15.26], [0.0, 2.85, 17.16], [2.47, 5.7, 7.25], [3.7, 4.98, 9.25], [2.47, 5.7, 11.25], [3.7, 4.99, 13.22], [2.46, 5.69, 15.3], [3.71, 4.96, 17.26], [1.23, 7.83, 7.25], [2.47, 7.12, 9.25], [1.23, 7.83, 11.25], [2.47, 7.12, 13.23], [1.23, 7.84, 15.3], [2.47, 7.14, 17.2], [0.0, 9.97, 7.25], [1.23, 9.26, 9.25], [0.0, 9.97, 11.25], [1.23, 9.25, 13.22], [-0.0, 9.97, 15.29], [1.23, 9.26, 17.29], [-1.23, 12.1, 7.25], [0.0, 11.39, 9.25], [-1.23, 12.1, 11.25], [0.0, 11.38, 13.21], [-1.25, 12.1, 15.24], [0.0, 11.41, 17.15], [2.47, 9.97, 7.25], [-1.23, 9.26, 9.25], [2.47, 9.97, 11.25], [-1.23, 9.25, 13.22], [2.46, 9.95, 15.29], [-1.23, 9.26, 17.28], [1.23, 12.1, 7.25], [2.47, 11.39, 9.25], [1.23, 12.1, 11.25], [2.47, 11.38, 13.21], [1.24, 12.11, 15.24], [2.47, 11.38, 17.16], [2.46, 3.23, 33.21], [2.46, 0.67, 32.25], [1.23, 1.95, 30.13], [3.7, 1.95, 30.13], [2.47, 3.23, 28.02], [2.47, 0.67, 27.14], [2.46, 3.23, 25.22], [2.46, 0.67, 24.34], [1.23, 1.94, 22.19], [3.7, 1.94, 22.2], [2.46, 3.25, 20.09], [2.46, 0.66, 19.12], [2.46, 8.36, 33.21], [2.46, 5.79, 32.25], [1.23, 7.07, 30.13], [-1.23, 7.07, 30.13], [2.47, 8.35, 28.02], [2.47, 5.79, 27.14], [2.46, 8.36, 25.22], [2.46, 5.79, 24.34], [1.23, 7.07, 22.19], [-1.24, 7.07, 22.19], [2.46, 8.37, 20.06], [2.47, 5.84, 19.12], [-0.0, 5.79, 33.21], [-0.0, 3.23, 32.25], [3.7, 4.51, 30.13], [1.23, 4.51, 30.13], [-0.0, 5.79, 28.02], [-0.0, 3.23, 27.14], [-0.0, 5.79, 25.22], [-0.0, 3.23, 24.34], [3.7, 4.52, 22.19], [1.23, 4.52, 22.2], [-0.0, 5.78, 20.06], [-0.0, 3.24, 19.28], [-0.0, 0.67, 33.21], [2.46, 10.92, 32.25], [1.23, 12.2, 30.13], [-1.23, 12.2, 30.13], [-0.0, 0.66, 28.02], [2.47, 10.92, 27.14], [-0.0, 0.67, 25.22], [2.46, 10.92, 24.34], [1.23, 12.2, 22.19], [-1.24, 12.2, 22.19], [-0.0, 0.67, 20.05], [2.46, 10.91, 19.27], [-0.0, 10.92, 33.21], [-0.0, 8.36, 32.25], [-1.24, 9.64, 30.13], [1.23, 9.64, 30.13], [-0.0, 10.92, 28.02], [-0.0, 8.35, 27.14], [-0.0, 10.92, 25.22], [-0.0, 8.36, 24.34], [-1.23, 9.63, 22.2], [1.23, 9.63, 22.2], [-0.0, 10.89, 20.08], [-0.0, 8.32, 19.13]], "largest_force_eV_per_A": 0.036}, "notes_on_the_results": {"warnings": ["HfSiS has few states at its Fermi level, which its faces, strain or doping can therefore move, and it's calculated without spin–orbit coupling."]}, "run_times": ["structure search with the learned potential PET-MAD and D3 (132 atoms): 177 s on 16 vCPUs (AMD EPYC).", "r²SCAN+rVV10 relaxation of a slab in our DFT code, 3 runs (60 to 132 atoms): 41 to 1,819 s each on 16 vCPUs (AMD EPYC).", "r²SCAN+rVV10 single point of a slab in our DFT code (132 atoms): 891 s on 60 vCPUs (Intel Xeon).", "r²SCAN+rVV10 single point of a slab in our DFT code, 2 runs (60 to 72 atoms): 139 to 396 s each on 16 vCPUs (AMD EPYC)."]}